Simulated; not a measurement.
{"series": "Ions by the loss of H from AlHₙ(OH2), in the gas", "what_changes": "the number of H ligands, n", "about": "These values are gathered from the members' own records, and the series may have further members that aren't given here. A pair of members is compared in the methods that have both. The methods disagree on it if two put it in opposite orders, each by more than any stated margin, and it's otherwise too close to tell if one is within that margin. Signs are counted likewise. A percentage is null where the mean size is within the margin. Agreement between methods doesn't show that they're right.", "quantities": [{"quantity": "the threshold at 0 K of dissociative attachment, with the electron on what is lost, in eV"}, {"quantity": "the threshold at 0 K of dissociative ionisation, in eV", "methods_and_checks": ["A threshold is the least energy that an electron has to bring for the parts at rest, with no barrier or resonance calculated, and a negative one means that the step gives out energy. Single points in PySCF, in a triple-zeta basis with diffuse functions (quadruple zeta for CCSD(T)), on ωB97X-D3(BJ) structures, with a shared spin–orbit shift and, unless the value is vertical, zero-point energy. A member may never have been made. Each ion has the lowest form that any start reached. Other isomers weren't searched for, and may lie lower. The check that follows covers only the members that are marked as within it. On 16 measured thresholds of dissociative ionisation (of halomethanes, three hydrides and three carbonyls), ωB97M-V is off by a mean of 0.25 eV (2.1%), which passes the limit of 3% that was set beforehand, as do its trends."], "members": [{"member": "e⁻ + AlH(OH2) → Al(OH2)⁺ + H + 2 e⁻", "note": "AlH(OH2) keeps 1 imaginary mode, of up to 111i cm⁻¹, which pushing the atoms that way didn't remove.", "ωB97M-V": 7.99, "PBE0-D3(BJ)": 8.11, "r²SCAN-D4": 8.23, "B2GP-PLYP-D3(BJ)": 8.01, "CCSD(T)": 8.2}, {"member": "e⁻ + AlH2(OH2) → AlH(OH2)⁺ + H + 2 e⁻", "ωB97M-V": 9.02, "PBE0-D3(BJ)": 9.05, "r²SCAN-D4": 9.13, "B2GP-PLYP-D3(BJ)": 8.98, "CCSD(T)": 9.15}, {"member": "e⁻ + AlH3(OH2) → AlH2(OH2)⁺ + H + 2 e⁻", "ωB97M-V": 9.25, "PBE0-D3(BJ)": 9.22, "r²SCAN-D4": 9.3, "B2GP-PLYP-D3(BJ)": 9.18, "CCSD(T)": 9.31}], "agreement": {"margin": 0.05, "all methods": {"on_each_member's_sign": {"agree": 3, "disagree": 0}, "on_each_pair's_order": {"agree": 3, "disagree": 0}}, "PBE0-D3(BJ) against ωB97M-V": {"on_each_member's_sign": {"agree": 3, "disagree": 0}, "on_each_pair's_order": {"agree": 3, "disagree": 0}, "mean_difference": 0.04, "mean_absolute_difference_as_percent_of_the_mean_size": 0.7, "mean_absolute_difference_in_changes_between_members_as_percent_of_their_mean_size": 11.9}, "r²SCAN-D4 against ωB97M-V": {"on_each_member's_sign": {"agree": 3, "disagree": 0}, "on_each_pair's_order": {"agree": 3, "disagree": 0}, "mean_difference": 0.133, "mean_absolute_difference_as_percent_of_the_mean_size": 1.5, "mean_absolute_difference_in_changes_between_members_as_percent_of_their_mean_size": 15.1}, "B2GP-PLYP-D3(BJ) against ωB97M-V": {"on_each_member's_sign": {"agree": 3, "disagree": 0}, "on_each_pair's_order": {"agree": 3, "disagree": 0}, "mean_difference": -0.03, "mean_absolute_difference_as_percent_of_the_mean_size": 0.5, "mean_absolute_difference_in_changes_between_members_as_percent_of_their_mean_size": 7.1}, "CCSD(T) against ωB97M-V": {"on_each_member's_sign": {"agree": 3, "disagree": 0}, "on_each_pair's_order": {"agree": 3, "disagree": 0}, "mean_difference": 0.133, "mean_absolute_difference_as_percent_of_the_mean_size": 1.5, "mean_absolute_difference_in_changes_between_members_as_percent_of_their_mean_size": 11.9}}}, {"quantity": "the threshold at 0 K of dissociative attachment, with the electron on what remains, in eV"}]}